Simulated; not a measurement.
{"formula": "Ag2CdSnSe2S2", "space_group": "Fmm2", "property": "point defect", "of": {"defect": "N on S's site"}, "method": {"name": "HSE06 supercell at one k-point, with the atoms held where r²SCAN+rVV10 left them after a search in PBEsol, and corrected for its size", "program": "VASP 6.6.1, with our DFT code for the band gap and the permittivities, and pydefect 0.10.1 for the correction"}, "notes": ["VASP then ran HSE06 on three of the defect's structures and on the perfect cell, with the atoms held. Those are the states that were stable in r²SCAN or might become so, and the hybrid hasn't tested any other charge. The valence-band top is the perfect cell's highest level, moved by r²SCAN's step from its k-point to the true top, and the gap of 0.9 eV is HSE06's by our DFT code. These values leave out spin–orbit coupling, which hardly changes the ground state's gap.", "Only the nearest neighbours are listed, so longer bonds may be left out.", "The remaining notes are on the crystal's structure and ground state.", "r²SCAN+rVV10 puts Cu's and Ag's filled d levels too high, so such a compound's gap is typically 0.6 to 1.1 eV too narrow, and can close."], "caution": "Some of these results are doubtful; see the notes after them.", "values": {"host_band_gap_eV": 0.91, "stable_charges": [0, -1], "transition_levels": [{"charges": "0/-1", "above_valence_band_eV": null, "below_conduction_band_eV": null}]}, "structure": {"cell": {"a": 8.147, "b": 8.372, "c": 12.096}, "sites": [["Ag", "8b", 0.25, 0.25, 0], ["Cd", "4a", 0, 0, 0.2307], ["Sn", "4a", 0, 0, 0.7364], ["Se", "8c", 0, 0.2445, 0.8604], ["S", "8d", 0.2376, 0, 0.6143]], "relaxed_in": "r²SCAN+rVV10", "starting_structure": "a calculated one from the Open Quantum Materials Database"}, "ground_state": {"method": "r²SCAN+rVV10", "program": "our DFT code", "energy_above_hull_meV_per_atom": 24, "magnetic_order": "none"}, "notes_on_the_results": {"notes": ["Charges from +1 to −1 were calculated, in a supercell of 48 atoms whose images lie 11.1 Å apart. There, at one mean-value k-point, away from Γ, VASP relaxed ten defect structures with PBEsol, and then, with r²SCAN+rVV10, the best at each charge that the defect held. A relaxation stops, often at its first step in the second functional, once it is predicted to gain under 4 meV more in the first or 8 meV in the second, and that gain is counted. One that runs out of steps may have up to 50 meV left. The size correction (after Kumagai and Oba) uses a static permittivity of 9.5 to 10.8 by axis, from our DFT code's perturbation theory with r²SCAN. That functional gives this crystal a direct gap of only 0.35 eV, so the permittivity is a rough one, from a coarse k-mesh that avoids the points of high symmetry.", "A carrier that is widely spread in r²SCAN isn't shown to be localised in the hybrid. In so small a cell its exchange with itself and the size correction then make its level too deep, so that isn't settled. In our tests such acceptors came out 0.15 to 0.35 eV deeper than measured.", "As the Fermi level rises through the gap, the defect's charge goes from 0 to −1. (0/−1) isn't settled, and came out 0.26 eV above the valence-band top and 0.65 eV below the conduction-band bottom. No positive state was found to be stable in the gap (though the crossing (+1/0) lies only 0.35 eV inside the valence band).", "Counting from the valence-band top, the study from r²SCAN+rVV10's energies, in the same gap, has (0/−1) at 0.08 eV.", "At a charge of −1, it has 1 Sn at 2.01 Å, 2 Ag at 2.19 Å and 1 Cd at 2.19 Å, where S had 1 Sn at 2.43 Å, 2 Ag at 2.51 Å and 1 Cd at 2.56 Å. At a charge of 0, with one unpaired electron and 38% of the atoms' spin on one N, it has 1 Sn at 2.04 Å, 2 Ag at 2.18 Å and 1 Cd at 2.20 Å, where S had 1 Sn at 2.43 Å, 2 Ag at 2.51 Å and 1 Cd at 2.56 Å."], "on_the_method": {"known_error": "Only two deep acceptors' levels were checked, which were 0.06 and 0.13 eV deeper than measured."}}, "run_times": {"this_property": ["Our DFT code, r²SCAN single point, 2 runs (8 atoms): 11 s (45 k-points) and 28 s (180 k-points) on 4 vCPUs (AMD EPYC).", "Our DFT code, r²SCAN single point with band energies, 3 runs (8 atoms, 128 k-points): from 12 s (bands at 4 k-points) to 45 s (bands at 110 k-points) on 4 vCPUs (AMD EPYC), summing to 77 s.", "Our DFT code, HSE06 single point with band energies (8 atoms, 75 k-points, bands at 1 k-point): 93 s on 16 vCPUs (AMD EPYC).", "Our DFT code, HSE06 single point (8 atoms, 75 k-points): 62 s on 16 vCPUs (AMD EPYC).", "Our DFT code, r²SCAN single point with band energies (8 atoms, 5×5×5 k-mesh, bands at 4 k-points): 15 s on 4 vCPUs (AMD EPYC).", "Our DFT code, r²SCAN DFPT permittivity and Born charges with their ground state (8 atoms, 45 k-points): 8.3 min on 4 vCPUs (AMD EPYC).", "Our DFT code, r²SCAN DFPT Γ-point phonons with their ground state (8 atoms, 45 k-points): 12 min on 16 vCPUs (AMD EPYC).", "pydefect, finite-size charge corrections, 13 runs: 2 s each on 4 vCPUs (AMD EPYC), summing to 26 s.", "Its runs, timed or not, include those on the perfect crystal, and the semilocal search for the defect's structures."]}}